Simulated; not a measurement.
{"material": "amorphous Ge₈₂Zn₁₃Si₅ oxide", "family": "optical oxide films and glasses", "design": {"base": "Ge", "second": "Zn", "second_percent": 13, "third": "Si", "third_percent": 5, "fourth": null, "fourth_percent": 0}, "nominal_atomic_percent": {"Ge": 28.57, "O": 65.16, "Si": 1.74, "Zn": 4.53}, "method": "One cell of this glass, which learned potentials quenched from the melt and DFT then relaxed. One cell's values scatter about the glass's. Springs kept the hot anions from pairing. So fast a quench leaves more disorder than a real glass has, and the composition may really crystallise or unmix. VASP then calculated the cells in r²SCAN+rVV10 at one k-point, without spin. A cell counts as relaxed if no force is over 0.15 eV/Å. A learned potential proposes how the ions follow a strain or a field, and directions in which it slides are pinned. That can leave one cell's modulus a fifth too high. The moduli are Voigt's averages, an upper bound. Neighbours are counted within 1.32 times the cation's usual distance to its three nearest anions, and their means are over the cations. The mean bond length averages each kind of bond's median. The formation energy is from the elements' crystals and molecules, whose runs had their own cutoff and k-meshes, with no correction. The electrons' responses are plain r²SCAN's. The spectrum is of independent electrons on a finer mesh, with the empty bands raised by HSE06's shift. Tauc's line is fitted where α is 30,000 to 200,000 per cm, and no gap is given where it ends well below the cells' lowest transitions. The index is at 633 nm, from ε∞ in a finite field, with that spectrum's dispersion.", "check_against_measurements": {"summary": "Against measurements on dense films and bulk glasses of oxides and oxynitrides, this method's mean error, and its root-mean-square error in a change, were: density 1% low and 5% (45 cases); Young's modulus 18% low and 21% (29 cases); index 1% high and 3% (34 cases); dielectric constant κ 3% low and 37% (76 cases); Tauc gap 13% low and 23% (31 cases, and 1 with no value). Over amorphous materials of all sorts, they were 1% high and 2% for 50 bond lengths, and 1% high and 13% for 53 coordination numbers. No formation energy or thermal conductivity was compared.", "properties": {"density": {"bar": "met", "least_change_taken_as_resolved": "12%"}, "Young's modulus": {"bar": "missed, with an error in a change of 21% (23% among films), against a bar of 11% and 64% for predicting no change", "least_change_taken_as_resolved": "26%"}, "refractive index": {"bar": "missed, with an error in a change of 4.1% among films, against a bar of 3.5% and 19% for predicting no change", "least_change_taken_as_resolved": "7%"}, "dielectric constant κ": {"bar": "missed, with an error in a change of 37% (45% among films), against a bar of 15% and 90% for predicting no change", "least_change_taken_as_resolved": "57%"}, "Tauc gap": {"bar": "missed, with an error in a change of 23%, against a bar of 9% and 39% for predicting no change", "least_change_taken_as_resolved": "26%"}, "mean bond length": {"bar": "missed, with an error in a change of 2.7% among films, against a bar of 2% and 22% for predicting no change", "least_change_taken_as_resolved": "4%"}, "mean coordination number": {"bar": "missed, with an error in a change of 13% (15% among films), against a bar of 10% and 69% for predicting no change", "least_change_taken_as_resolved": "17%"}}}, "atoms_in_the_cell": {"Ge": 28, "O": 64, "Si": 2, "Zn": 4}, "density_g_per_cm3": 3.567, "youngs_modulus_gpa": 39.092, "mean_coordination": 3.971, "mean_bond_length_angstrom": 1.759, "formation_energy_ev_per_atom": -1.766, "static_dielectric_constant": 5.74, "refractive_index": 1.624, "tauc_gap_ev": 4.853, "bulk_modulus_gpa": 19.553, "shear_modulus_gpa": 16.752, "electronic_dielectric_constant": 2.584, "hse06_gap_between_levels_at_gamma_ev": 4.528, "failures": [], "structure_from_the_learned_potential": {"cubic_cell_side_angstrom": 11.838, "positions_angstrom": {"Ge": [[11.639, 4.914, 7.44], [11.506, 11.235, 10.481], [5.085, 5.197, 9.936], [0.606, 2.283, 5.657], [0.734, 7.348, 8.94], [7.895, 11.181, 3.985], [1.372, 4.509, 2.09], [3.068, 6.274, 4.304], [7.414, 5.72, 11.719], [5.473, 10.922, 2.0], [9.954, 7.246, 7.108], [7.892, 8.02, 4.899], [6.487, 3.49, 7.972], [2.671, 1.536, 1.532], [5.931, 10.866, 9.317], [4.08, 0.403, 11.132], [4.226, 10.784, 6.749], [6.132, 1.307, 5.822], [3.19, 9.049, 2.785], [10.525, 3.336, 2.949], [9.956, 1.674, 0.191], [6.511, 8.951, 11.733], [1.455, 10.256, 8.045], [1.924, 5.42, 10.954], [5.697, 4.474, 5.022], [8.102, 5.387, 3.065], [1.906, 10.484, 0.434], [2.075, 8.889, 5.456]], "O": [[1.775, 9.353, 3.806], [10.982, 7.912, 8.368], [11.302, 2.492, 4.273], [9.142, 4.126, 3.687], [2.899, 11.214, 7.79], [3.499, 5.78, 10.3], [6.801, 11.751, 2.744], [0.43, 11.337, 8.914], [8.04, 9.78, 11.688], [9.931, 10.645, 10.116], [4.216, 5.334, 5.23], [0.016, 3.283, 7.004], [2.064, 5.053, 3.586], [3.948, 1.459, 2.679], [10.085, 1.997, 1.909], [10.495, 4.805, 8.86], [2.097, 7.139, 5.494], [4.183, 10.468, 3.103], [8.707, 5.774, 10.538], [7.56, 0.497, 5.307], [5.424, 2.696, 4.934], [1.248, 3.939, 10.414], [3.732, 9.378, 5.857], [1.794, 11.827, 1.558], [0.372, 10.064, 11.574], [0.21, 0.618, 5.95], [1.508, 2.776, 1.908], [2.248, 2.663, 5.442], [4.941, 0.45, 9.632], [0.882, 9.639, 6.479], [7.987, 3.905, 8.741], [6.065, 4.679, 11.323], [10.772, 5.921, 6.285], [0.843, 6.784, 10.581], [5.264, 11.788, 0.501], [5.055, 3.734, 8.917], [6.581, 7.242, 5.674], [7.562, 11.366, 9.571], [8.511, 7.004, 3.591], [11.432, 0.956, 11.287], [9.572, 11.246, 3.676], [5.993, 6.402, 9.106], [11.459, 4.621, 2.185], [5.69, 10.438, 7.636], [8.612, 6.411, 7.955], [1.808, 8.727, 8.857], [9.719, 3.127, 11.147], [3.28, 1.826, 11.728], [2.878, 10.981, 10.902], [5.585, 9.463, 10.32], [8.213, 5.235, 1.34], [6.662, 7.259, 0.044], [3.8, 7.45, 3.213], [6.537, 4.607, 6.571], [9.26, 8.378, 6.011], [2.097, 5.49, 0.867], [8.697, 0.483, 11.818], [4.64, 0.342, 5.721], [1.139, 5.894, 7.998], [2.603, 9.054, 1.146], [6.525, 1.842, 7.431], [7.329, 9.563, 4.328], [6.475, 4.949, 3.564], [5.779, 9.283, 1.434]], "Si": [[8.895, 5.2, 9.056], [8.544, 11.05, 10.824]], "Zn": [[11.306, 3.71, 10.507], [6.503, 6.681, 7.393], [3.511, 1.846, 4.419], [10.788, 0.17, 4.739]]}}, "structure_relaxed_by_dft": {"cubic_cell_side_angstrom": 11.626, "positions_angstrom": {"Ge": [[11.476, 4.897, 7.298], [11.243, 11.065, 10.325], [4.98, 5.071, 9.829], [0.702, 2.172, 5.505], [0.755, 7.339, 8.827], [7.83, 10.978, 3.805], [1.391, 4.422, 2.088], [2.881, 6.147, 4.263], [7.281, 5.641, 11.589], [5.185, 11.049, 2.056], [9.774, 7.24, 6.997], [7.667, 7.947, 4.827], [6.359, 3.406, 7.87], [2.896, 1.556, 1.396], [5.762, 10.409, 9.114], [4.064, 0.457, 10.726], [4.14, 10.528, 6.537], [6.222, 1.26, 5.689], [3.209, 8.87, 2.713], [10.305, 3.141, 2.855], [9.527, 1.642, 0.172], [6.184, 8.776, 0.116], [1.337, 10.227, 7.798], [1.872, 5.431, 10.858], [5.589, 4.382, 4.898], [8.052, 5.334, 3.053], [1.952, 10.337, 0.354], [1.884, 8.718, 5.289]], "O": [[1.64, 9.032, 3.594], [10.774, 7.884, 8.286], [11.243, 2.288, 4.058], [9.159, 4.145, 3.73], [2.791, 11.155, 7.459], [3.416, 5.737, 10.117], [6.72, 0.039, 2.648], [0.312, 11.262, 8.73], [7.762, 9.514, 11.609], [9.74, 10.276, 10.065], [3.988, 5.006, 4.989], [0.148, 3.308, 6.755], [1.558, 5.181, 3.641], [4.259, 1.165, 2.463], [9.562, 1.861, 1.923], [10.325, 4.751, 8.715], [2.019, 6.991, 5.544], [3.951, 10.397, 3.188], [8.546, 5.811, 10.382], [7.687, 0.526, 5.162], [5.466, 2.587, 4.758], [1.16, 3.912, 10.484], [3.557, 9.184, 5.629], [1.863, 0.123, 1.433], [0.38, 9.911, 11.398], [0.21, 0.557, 5.942], [2.192, 2.872, 2.252], [2.373, 2.385, 5.253], [4.935, 0.354, 9.238], [0.687, 9.516, 6.284], [7.842, 3.861, 8.639], [5.973, 4.532, 11.198], [10.627, 5.942, 6.156], [0.84, 6.83, 10.493], [5.17, 11.494, 0.323], [4.912, 3.602, 8.808], [6.356, 7.1, 5.547], [7.429, 10.796, 9.271], [8.417, 6.961, 3.565], [11.073, 0.999, 11.123], [9.521, 10.838, 3.541], [5.935, 6.263, 9.027], [11.317, 4.113, 1.771], [5.489, 9.908, 7.46], [8.435, 6.353, 7.794], [1.812, 8.721, 8.625], [9.343, 3.146, 10.99], [3.402, 1.955, 11.376], [2.753, 10.925, 10.527], [5.304, 9.135, 10.232], [8.209, 5.122, 1.343], [6.398, 7.08, 0.362], [3.74, 7.242, 3.173], [6.352, 4.536, 6.481], [9.005, 8.38, 5.953], [2.143, 5.509, 0.973], [8.306, 0.454, 11.46], [4.764, 0.24, 5.537], [1.173, 5.832, 7.967], [2.695, 8.923, 1.032], [6.53, 1.769, 7.317], [7.062, 9.469, 4.255], [6.41, 4.882, 3.473], [5.455, 9.265, 1.615]], "Si": [[8.731, 5.176, 8.918], [8.298, 10.682, 10.636]], "Zn": [[10.996, 3.72, 10.499], [6.324, 6.613, 7.296], [3.657, 1.569, 4.244], [10.666, 11.596, 4.698]]}}, "run_times": ["melt and quench on the learned potential PET-MAD-S 1.6 (with VASP's single points, to correct its pressure), 6 runs (98 to 101 atoms): 7,226 to 8,231 s each on 4 vCPUs (AMD EPYC).", "r²SCAN+rVV10 relaxation in VASP, 6 runs (98 to 101 atoms): 859 to 4,723 s each on 16 vCPUs (AMD EPYC, Intel Xeon).", "r²SCAN response to a field in VASP, 4 runs (98 to 101 atoms): 2,285 to 3,985 s each on 16 vCPUs (AMD EPYC, Intel Xeon).", "r²SCAN+rVV10 force constants in VASP, 4 runs (98 to 101 atoms): 1,073 to 2,053 s each on 16 vCPUs (AMD EPYC, Intel Xeon).", "r²SCAN+rVV10 elastic constants in VASP, 6 runs (98 to 101 atoms): 1,996 to 3,787 s each on 16 vCPUs (AMD EPYC, Intel Xeon).", "HSE06 levels in VASP, 4 runs (98 to 101 atoms): 355 to 480 s each on 16 vCPUs (AMD EPYC, Intel Xeon).", "r²SCAN optical spectrum in VASP, 4 runs (98 to 101 atoms): 829 to 1,125 s each on 16 vCPUs (AMD EPYC, Intel Xeon).", "r²SCAN response to a field in VASP (again, by damped steps, as the Born charges had missed their sum rule) (100 atoms): 3,002 s on 16 vCPUs (Intel Xeon)."]}